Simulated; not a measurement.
{"formula": "Ta5Ru6In", "space_group": "P2/m", "property": "Bader charges", "method": {"name": "r²SCAN, with Bader's analysis of the density", "program": "our DFT code", "known_error": "In our tests on over 100 crystals, our DFT code's and VASP's mean charges of an element differed by 0.01 e in the median, and by about 0.3 e at most, in perchlorates, where our DFT code's match a calculation with all the electrons."}, "notes": ["A Bader charge is not an oxidation state: in a salt it's usually smaller, and in an alloy it also counts how the atoms share the space.", "Our own script averages the atoms' charges, and gives any maximum of the density on a bond between two like atoms of a non-metal or metalloid to those atoms.", "Electrons between the atoms, as in an electride, count as an atom's unless the density has a maximum there.", "The values leave out spin–orbit coupling."], "values": {"mean_charges_e": {"Ta": 1.26, "Ru": -1.11, "In": 0.38}, "mean_basin_volumes_Å3": {"Ta": 13.4, "Ru": 18.0, "In": 15.0}}, "structure": {"cell": {"a": 4.547, "b": 6.146, "c": 6.986, "beta": 103.6}, "sites": [["Ta", "1a", 0, 0, 0], ["Ta", "2m", 0.3198, 0, 0.6711], ["Ta", "2n", 0.3221, 0.5, 0.673], ["Ru", "2j", 0.5, 0.245, 0], ["Ru", "4o", 0.1896, 0.2503, 0.3468], ["In", "1b", 0, 0.5, 0]], "relaxed_in": "r²SCAN", "starting_structure": "a calculated one from the Alexandria database"}, "ground_state": {"method": "r²SCAN", "program": "our DFT code", "energy_above_hull_meV_per_atom": 60, "magnetic_order": "none"}, "run_times": {"this_property": ["Our DFT code, r²SCAN single point with Bader charges (12 atoms, 432 k-points): 32 s on 16 vCPUs (Intel Xeon)."]}}